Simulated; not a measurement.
{"formula": "SbF3", "space_group": "Ama2", "property": "Mössbauer parameters", "of": {"nucleus": "121Sb"}, "method": {"name": "r²SCAN+rVV10", "program": "dft", "known_error": "In our tests its isomer shifts missed 16 measured ones by 0.5 mm/s on average, and its quadrupole couplings missed 83 measured ones of various elements, three of them Sb's, by 10% in the median."}, "notes": ["The parameters are for atoms at rest. Velocities are for the γ ray of 37.13 keV. The coupling is eQVzz, for the ground level's tabulated quadrupole moment Q of −543 mb (Stone, IAEA, INDC(NDS)-0833, 2021).", "The isomer shift is against InSb, from the density at the nucleus by a straight line that is fitted to the measured shifts of 16 sites. In our tests that line put InSb itself at +0.47 mm/s, and not at zero. How well it ranks similar crystals hasn't been tested.", "Spin–orbit coupling is left out, which can move the gradients at and beside Sb. In our tests it moved some heavy elements' by next to nothing, and Bi's in Bi₂Se₃ by over half.", "The remaining notes are on the crystal's structure and ground state.", "The gap of a halide in r²SCAN+rVV10 is typically 25 to 35% too narrow, by our tests."], "structure": {"cell": {"a": 7.207, "b": 7.296, "c": 4.722}, "sites": [["Sb", "4b", 0.25, 0.2061, 0], ["F", "4b", 0.25, 0.4616, 0.1397], ["F", "8c", 0.0715, 0.2945, 0.7154]], "relaxed_in": "r²SCAN+rVV10", "starting_structure": "a measured one from the Crystallography Open Database"}, "values": {"sites": {"Sb": {"isomer_shift_mm_per_s": -7.0, "quadrupole_coupling_mm_per_s": 15.69, "Vzz_1e21_V_per_m2": -35.8, "asymmetry": 0.03, "Vzz_axis": "at 48° to its shortest bond (to F)"}}}, "measured": ["The measured isomer shift of its Sb atoms is −6.04 mm/s, against InSb, by Mössbauer spectroscopy (quoted by Ravenek et al., Chemical Physics, 1983)."], "ground_state": {"method": "r²SCAN+rVV10", "program": "dft", "energy_above_hull_meV_per_atom": 0, "magnetic_order": "none"}, "notes_on_the_results": {"notes": ["By Löwdin's projections, Sb's valence shell holds 1.79 s and 1.46 p electrons, of which the p orbital along the axis of Vzz holds 0.65 electrons, and the two across it 0.41 each on average. These counts move charge from anions to cations, so they compare only between sites with like neighbours, and to about 0.03 electron. In our tests such counts followed large changes of a gradient, but not always those of about 10%. In a few test crystals an s electron was worth about −19 mm/s of shift, and a p electron +1.", "The remaining notes are on the crystal's structure and ground state.", "Its volume ends 7% smaller than in the measured structure from which it began. The calculation leaves out thermal and zero-point expansion."]}, "run_times": {"this_property": ["r²SCAN+rVV10 single point with electric field gradients (8 atoms, 288 k-points): 11 s on 4 vCPUs (AMD EPYC).", "r²SCAN+rVV10 single point (8 atoms, 288 k-points): 19 s on 4 vCPUs (AMD EPYC).", "Together these used 2.0 vCPU-minutes."]}}